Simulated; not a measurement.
{"material": "amorphous B₆₈H₃₂ at 1.469 g/cm³", "nominal_atomic_percent": {"B": 68.0, "H": 32.0}, "how_its_cells_were_made": "Learned potentials (NEPs) cooled 6 melts of about 128 atoms (starting temperature 2000 to 2300 K) at 4.3 to 18 K/ps, at the stated density. Of several coolings of each, the amorphous one of lowest energy was annealed by the learned potential PET-MAD. The amorphous ones were 6 from NEP89. VASP, in r²SCAN+rVV10 without spin, then relaxed each glass's atoms at 0 K. Springs hindered gas molecules from forming while it was hot. The density is an input. So fast a quench leaves far more dangling bonds than a real film has, and the composition may really crystallise or unmix.", "cell": "Number 4 of 5. One cell's values scatter about the glass's.", "atoms_in_the_cell": {"B": 87, "H": 41}, "structure": {"method": "A learned potential's quench, last relaxed in r²SCAN+rVV10 by our DFT code.", "cubic_cell_side_angstrom": 10.353, "positions_angstrom": {"B": [[7.14, 5.33, 0.11], [1.14, 4.4, 5.76], [4.39, 10.04, 2.83], [4.02, 0.41, 1.32], [0.97, 1.59, 7.27], [1.65, 3.15, 6.95], [6.21, 1.42, 7.06], [6.19, 8.82, 6.68], [2.64, 3.53, 5.56], [3.88, 4.52, 6.1], [10.13, 0.09, 9.62], [7.14, 8.33, 1.05], [8.23, 6.26, 2.94], [1.21, 8.78, 7.48], [6.59, 7.98, 9.71], [3.95, 9.54, 8.59], [0.9, 9.04, 9.73], [8.33, 7.85, 10.19], [1.17, 1.97, 3.53], [2.99, 6.78, 8.84], [1.5, 0.21, 2.69], [2.13, 7.2, 7.46], [3.99, 4.42, 8.14], [9.64, 8.77, 9.84], [9.69, 1.23, 6.37], [2.3, 0.59, 1.07], [4.99, 0.26, 9.53], [6.57, 0.54, 8.81], [1.6, 5.78, 8.53], [3.1, 5.21, 9.45], [4.66, 8.63, 7.4], [1.25, 6.05, 6.34], [3.99, 7.09, 7.27], [7.14, 10.2, 7.35], [3.93, 1.11, 4.23], [5.88, 6.32, 9.74], [2.67, 2.48, 4.29], [8.61, 6.14, 0.19], [3.35, 2.12, 1.51], [3.96, 2.68, 3.2], [2.1, 1.12, 8.61], [2.1, 9.78, 8.68], [0.88, 0.65, 5.76], [3.85, 8.5, 4.64], [3.71, 10.32, 6.96], [9.86, 0.77, 8.02], [2.44, 8.28, 9.09], [4.8, 9.42, 5.78], [7.03, 4.16, 1.38], [6.81, 6.77, 1.92], [4.2, 6.09, 5.7], [9.44, 5.75, 1.71], [5.78, 5.57, 1.19], [1.51, 1.87, 1.8], [8.37, 7.16, 1.46], [0.46, 1.6, 9.16], [1.44, 0.4, 10.0], [6.78, 5.25, 2.78], [1.02, 9.3, 5.79], [2.59, 5.39, 5.15], [8.38, 4.54, 2.48], [2.28, 3.08, 2.76], [5.65, 7.42, 0.78], [8.85, 10.14, 7.05], [1.99, 0.01, 6.94], [3.76, 0.97, 8.58], [0.81, 4.6, 7.43], [6.32, 10.31, 5.8], [7.56, 6.56, 9.21], [4.73, 0.83, 5.76], [2.94, 9.58, 1.96], [2.75, 7.08, 5.85], [4.55, 5.93, 8.75], [2.24, 4.01, 8.39], [2.91, 9.82, 3.74], [8.63, 4.5, 0.72], [9.87, 8.7, 6.67], [4.77, 1.39, 2.52], [2.1, 0.78, 4.38], [9.78, 10.04, 5.51], [3.42, 3.22, 7.06], [9.95, 9.36, 8.23], [5.96, 9.17, 8.62], [4.98, 5.46, 7.12], [5.28, 1.76, 8.69], [4.42, 1.75, 7.16], [2.1, 8.43, 4.73]], "H": [[7.1, 9.39, 1.59], [4.27, 7.73, 3.84], [6.13, 5.2, 6.96], [6.89, 2.35, 6.77], [4.58, 7.82, 1.07], [9.28, 9.91, 4.44], [5.93, 1.57, 2.37], [7.01, 0.1, 4.84], [7.42, 0.86, 9.59], [8.44, 6.75, 4.0], [4.7, 5.14, 1.38], [2.07, 3.33, 9.34], [10.04, 4.47, 7.79], [3.05, 4.97, 0.25], [4.69, 3.58, 3.44], [8.79, 3.7, 3.21], [0.48, 9.95, 2.65], [6.1, 5.0, 3.7], [5.02, 0.09, 0.47], [0.17, 2.68, 9.51], [0.3, 6.58, 5.91], [5.38, 2.82, 9.25], [9.32, 7.67, 6.49], [1.5, 7.91, 3.82], [9.14, 2.22, 6.02], [2.74, 8.48, 1.56], [0.07, 2.29, 3.81], [3.66, 2.84, 0.61], [0.28, 4.23, 4.98], [5.36, 9.39, 2.98], [6.77, 7.83, 6.36], [9.14, 3.64, 0.08], [0.26, 5.87, 1.83], [6.5, 3.11, 1.26], [0.58, 2.28, 1.19], [2.54, 5.5, 3.97], [7.86, 6.24, 8.1], [0.7, 6.05, 9.28], [1.98, 4.2, 2.52], [4.99, 6.27, 4.85], [9.2, 10.07, 0.03]]}}, "density": {"method": "It's an input.", "g_per_cm3": 1.47}, "pressure": {"method": "The static pressure at that density, in r²SCAN+rVV10 by our DFT code.", "known_error": "It was within 1.5 GPa of VASP's in 19 films. It depends on the quench, and isn't a prediction of a deposited film's stress.", "gpa": 1.1}, "thermal_conductivity": {"method": "Calculated by the harmonic theory of Allen and Feldman, in r²SCAN+rVV10 without spin, by our plane-wave PAW DFT code. That relaxed the cell's atoms again at its volume, to 0.003 eV/Å, and found its force constants by perturbation theory, at 500 eV and the k-point (¼, ¼, ¼). They were interpolated to 4×4×4 wavevectors, with the long-ranged forces of the Born charges. A mode's diffusivity sums its couplings to the others by the heat flux, and we gave that sum's delta function a Gaussian's standard deviation of 2 meV, which is four spacings of the lower half of the modes. The modes have Bose–Einstein statistics, and the structure is frozen at every temperature. Anharmonicity, the long free paths of sound waves, any electrons' heat and a film's interfaces are left out.", "known_error": "It failed its check, and can read far too low. For 17 films of silicon nitride, silicon and carbon at room temperature, it gave a median 0.7 of the measured value, and 0.4 to 1.0 for eight in ten. It told them apart no better than one constant does. Hydrogenated silicon came out at a third of the measured value, and a bulk diamond-like carbon at under a tenth. Three carbon films read 0.8 to 1.5 at room temperature, and 0.4 to 0.9 at 100 K.", "cautions": ["Some of these results are doubtful; see the notes after them."], "at_300_k_w_per_m_k": 0.458, "along_x_y_and_z_at_300_k_w_per_m_k": [0.444, 0.516, 0.414], "by_temperature_w_per_m_k": {"100 K": 0.188, "150 K": 0.266, "200 K": 0.339, "250 K": 0.403, "300 K": 0.458, "400 K": 0.538, "500 K": 0.589, "600 K": 0.622}, "notes_on_the_results": {"cautions": ["In this cell, halving or doubling the Gaussian changes the value at 100 K by 15%."]}}, "dielectric_response": {"method": "Perturbation theory in r²SCAN+rVV10 by our DFT code, on a shifted 2×2×2 mesh, with the ions' part from the harmonic modes at Γ. One soft mode can dominate that part in a cell.", "known_error": "These weren't checked against measurements, and defect levels in a quenched cell's gap can inflate them. In 16 cells the electronic constant was a median 7% above that of a method in VASP, and the static one 11%.", "electronic_dielectric_constant": 6.21, "static_dielectric_constant": 7.61, "mean_born_charges_e": {"B": 0.09, "H": -0.18}}, "notes_on_the_results": {"remarks": ["At this density 1 of the 6 melts ended with a large hole, or with no network that runs through the cell in all three directions, and is left out."]}, "run_times": ["r²SCAN+rVV10 relaxation, perturbation theory with a field and Allen–Feldman sums in our DFT code (128 atoms): 587 s on 16 vCPUs (AMD EPYC)."]}